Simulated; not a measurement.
{"formula": "SrCoSn2", "space_group": "Cmcm", "property": "plasma frequency and Fermi velocity", "method": {"name": "r²SCAN", "program": "The DFT code and BoltzTraP2 26.3.1", "known_error": "In our tests on 28 metals, its plasma frequencies missed the measured ones by 13% in the median and were mostly too high, most of all in the magnets Fe and FeSn, at 1.7 and 2.6 times the measured."}, "notes": ["BoltzTraP2 interpolated the bands from 672 irreducible k-points. The sums over the Fermi surface are at 300 K, without spin–orbit coupling. The plasma frequency is Drude's, unscreened. All electrons are taken to have one mean free path λ, which isn't calculated. Correlations that make electrons heavier are left out.", "These are the figures of the magnetic order that is given, and can change much with that order.", "The remaining notes are on the crystal's structure and ground state.", "r²SCAN puts the magnetic metals Cr, Fe and Co too low in energy beside many of their compounds, so one that has been made can seem unstable, most of all where that element is among its competing phases.", "A non-collinear magnetic order, of which none was calculated, may be lower.", "r²SCAN can give a metal moments that are too large, or that the real one lacks, and can choose the wrong order."], "caution": "The crystal's structure or ground state is in some doubt; see the notes after the results.", "structure": {"cell": {"a": 4.231, "b": 11.944, "c": 7.516}, "sites": [["Sr", "4c", 0, 0.057, 0.25], ["Co", "4c", 0, 0.7837, 0.25], ["Sn", "8f", 0, 0.3384, 0.0534]], "relaxed_in": "r²SCAN", "starting_structure": "a guess, made by putting other elements into a known structure and scaling its cell"}, "values": {"plasma_frequency_eV": 2.98, "rms_fermi_velocity_1e5_m_per_s": 4.32, "resistivity_times_mean_free_path_1e-16_ohm_m2": 25.9, "lowest_plasma_frequency_eV": 1.66, "highest_plasma_frequency_eV": 3.89, "resistivity_times_mean_free_path_along_best_axis_1e-16_ohm_m2": 15.2, "resistivity_times_mean_free_path_along_worst_axis_1e-16_ohm_m2": 71.4}, "ground_state": {"method": "r²SCAN", "program": "dft", "energy_above_hull_meV_per_atom": 155, "magnetic_order": "antiferromagnetic"}, "notes_on_the_results": {"notes": ["The plasma frequency is 3.89 eV along a, 2.96 along c and 1.66 along b, with a root mean square of 2.98. On their own k-mesh, these sums have 0.43 states per eV and atom at the Fermi level.", "The resistivity times λ is 15.2 × 10⁻¹⁶ Ω m² along a, 27.8 along c and 71.4 along b, with a harmonic mean of 25.9.", "The remaining notes are on the crystal's structure and ground state.", "Another structure of this formula, one built by analogy with a form of SrNiSn₂, in space group Cmcm too but with its atoms arranged differently, lies 35 meV per atom below the crystal."]}, "run_times": {"this_property": ["r²SCAN single point with band energies, 8 runs (16 atoms, 240 k-points, spin-polarised): from 37 s (bands at 46 k-points) to 85 s (bands at 320 k-points) on 16 vCPUs (AMD EPYC), summing to 8.5 min.", "BoltzTraP2, band interpolation and Boltzmann transport, 4 runs (16 atoms, 20 bands): from 5 s (46 irreducible k-points) to 9 s (672 irreducible k-points) on 4 vCPUs (AMD EPYC), summing to 26 s.", "Together these used 2.3 vCPU-hours."]}}